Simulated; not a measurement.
{"formula": "TlH2PO3", "space_group": "Pna2_1", "property": "elastic stiffness", "method": {"name": "r²SCAN, from the stresses under strains of about 1% with the atoms relaxed, at 0 K", "program": "dft", "known_error": "In our tests of r²SCAN on semiconductors and insulators without moments, the bulk modulus was typically 6% from the measured one (167 crystals), and the shear modulus 4%, mostly too high (57)."}, "notes": ["The constants are the independent ones, in Voigt's notation, with x along a and y in the plane of a and b.", "The first three moduli are a polycrystal's, as Hill's means of Reuss's and Voigt's bounds, and they give the sound speeds and the Debye temperature. The hydrostatic bulk modulus is a single crystal's, in the limit of zero pressure. The minimum conductivity is Cahill's estimate of what vibrations alone would carry in the same solid fully disordered, at high temperature, and isn't the crystal's.", "An elastically stable crystal can still have unstable vibrations.", "The values leave out spin–orbit coupling.", "The remaining notes are on the crystal's structure and ground state.", "The gap in r²SCAN is typically 20 to 30% too narrow, by our tests.", "With spin–orbit coupling a gap in r²SCAN is usually too narrow, so it needn't be nearer the real one than the gap without."], "structure": {"cell": {"a": 6.655, "b": 6.842, "c": 8.879}, "sites": [["Tl", "4a", 0.0079, 0.0556, 0], ["H", "4a", 0.0543, 0.3917, 0.3688], ["H", "4a", 0.2186, 0.6969, 0.2185], ["P", "4a", 0.0333, 0.5091, 0.747], ["O", "4a", 0.1334, 0.6535, 0.6438], ["O", "4a", 0.1491, 0.5885, 0.1606], ["O", "4a", 0.1671, 0.3507, 0.8133]], "relaxed_in": "r²SCAN", "starting_structure": "a calculated one from the Materials Cloud three-dimensional crystals database, as copied in the data set Massive Atomic Diversity"}, "values": {"bulk_modulus_GPa": 12.9, "shear_modulus_GPa": 7.6, "young_modulus_GPa": 19.1, "poisson_ratio": 0.25, "elastically_stable": true, "elastic_constants_GPa": {"C11": 25.6, "C12": 8.1, "C13": 8.9, "C22": 24.1, "C23": 9.2, "C33": 16.1, "C44": 9.7, "C55": 9.0, "C66": 7.6}, "density_g_per_cm3": 4.69, "hydrostatic_bulk_modulus_GPa": 12.6, "bulk_modulus_bounds_GPa": [12.6, 13.1], "shear_modulus_bounds_GPa": [7.3, 7.9], "universal_anisotropy_index": 0.45, "bulk_over_shear_modulus": 1.7, "young_moduli_along_x_y_z_GPa": [20.2, 18.4, 11.1], "linear_compressibilities_along_x_y_z_per_TPa": [18.7, 19.7, 40.5], "longitudinal_sound_speed_km_per_s": 2.22, "transverse_sound_speed_km_per_s": 1.27, "mean_sound_speed_km_per_s": 1.41, "debye_temperature_K": 173, "minimum_lattice_thermal_conductivity_W_per_m_K": 0.45}, "ground_state": {"method": "r²SCAN", "program": "dft", "energy_above_hull_meV_per_atom": 9, "magnetic_order": "none"}, "run_times": {"this_property": ["r²SCAN relaxation in a fixed cell for the elastic constants, 7 runs (28 atoms, 54 k-points): from 13 s (1 step) to 60 s (9 steps) on 16 vCPUs (AMD EPYC), summing to 4.7 min."]}}